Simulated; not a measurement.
{"formula": "HfTiC", "space_group": "Pmmn", "property": "optical response and colour of a metal", "method": {"name": "r²SCAN", "program": "dft", "known_error": "In our tests on 21 metals, its reflectance near 633 nm missed the measured one by 4 percentage points in the median, but by 19 to 28 in copper, TiN and AuAl₂, and in an earlier test by 38 in VN."}, "notes": ["The spectrum is that of independent particles, without local fields or spin–orbit coupling. The free electrons' damping isn't calculated, but taken as 0.1 eV. The transitions between bands are smeared by 0.1 eV, and their lifetimes, which would smooth peaks and dips, are left out.", "A reflectance is a flat surface's at normal incidence, and the colour is that of its mirror reflection in daylight. They and ε are means over polarisations. The film is free-standing and has that mean ε, and the sunlight is AM1.5G. The sphere is far smaller than the wavelength, and a value for a range is a mean over photon energy. The dip is the lowest clear local minimum from 390 to 750 nm, and its place is only rough.", "The lowest plasmon is taken as the first energy at which ε₁ rises through zero with an ε₂ under 2, or under 5 if that zero is sharp. The strongest peak of energy loss can lie far higher. Over 8 eV ε₁ often grazes zero, so the plasmon can be many eV wide, and another zero could have counted. Its energy hasn't been tested against measurement."], "structure": {"origin_choice": 2, "cell": {"a": 3.205, "b": 4.26, "c": 6.516}, "sites": [["Hf", "2a", 0.25, 0.25, 0.1402], ["Ti", "2a", 0.25, 0.25, 0.5975], ["C", "2b", 0.25, 0.75, 0.6239]], "relaxed_in": "r²SCAN", "starting_structure": "a calculated one from the Alexandria database"}, "values": {"unscreened_plasma_energy_of_free_electrons_eV": 3.38, "least_unscreened_plasma_energy_over_polarisations_eV": 2.47, "polarisation_of_plasmon_and_onset": "along a", "lowest_plasmon_eV": 18.71, "interband_onset_eV": null, "reflectance_percent": {"450 nm": 43, "550 nm": 46, "633 nm": 46, "650 nm": 47}, "permittivity_at_633_nm": {"ε1": 3.4, "ε2": 15}, "dip_in_reflectance": {"wavelength_nm": 400, "reflectance_percent": 39}, "interband_ε2": {"0.5 eV": 39, "0.75 eV": 33, "1 eV": 25, "1.25 eV": 22, "1.5 eV": 20, "2 eV": 14, "3 eV": 11, "5 eV": 11}, "colour_CIELAB": {"L*": 73, "a*": -1, "b*": 3, "C*": 3}, "sunlight_absorbed_by_an_opaque_piece_percent": 49, "daylight_through_a_10_nm_film_percent": 30, "width_of_hyperbolic_range_eV": 0.0, "absorption_of_a_small_sphere_in_water_um2_per_um3": {"400 to 700 nm": 16, "700 to 1350 nm": 6.5}, "mean_interband_ε2_from_800_to_2500_nm": 27}, "ground_state": {"method": "r²SCAN", "program": "dft", "energy_above_hull_meV_per_atom": 63, "magnetic_order": "none"}, "notes_on_the_results": {"notes": ["The free electrons' plasma energy is 3.38 eV (4.0 along a, 3.5 along b and 2.5 along c). The plasmon is given for light polarised along a, where the crystal conducts best. That polarisation's ε₁ first rises through zero at 1.59 eV, but with an ε₂ of 12 that is too damped to count as a plasmon. The lowest zero that is sharp, or has little loss, is the plasmon at 18.71 eV.", "Up to 8 eV, the mean ε₂ of the transitions between bands has a local peak of 12 at 4.9 eV. For light polarised along a, the ε₂ of the transitions between bands is already over 1 at 0.3 eV, the lowest energy that is looked at, so no onset is given. A clear window, in which it stays under 1 just above the plasmon, is looked for only where the plasmon lies under 5 eV.", "At 633 nm, by axis, ε is 4.6 + 12i along a, 8.2 + 17i along b and −2.6 + 15i along c. Depending on the polarisation, it reflects 40% along a, 46% along b and 53% along c, a contrast of 13 points.", "Between 0.5 and 5 eV, a small sphere of it in water absorbs with its most prominent peak at 3.96 eV, where its cross-section for each volume is 38 μm² per μm³ and ε is 1.1 + 7.2i for the polarisation that absorbs most. The sphere's plasmon needs ε₁ near −3.5 and a small ε₂.", "From 0.35 eV to 2.14 eV, ε₁ is negative for one polarisation and positive for another, and that is the widest of several such stretches. But to count as hyperbolic it has to be larger in size than ε₂ in both, and no such range is 0.05 eV wide. Within that stretch it comes nearest at 1.21 eV, where ε is −7.6 + 19i along a, 7.4 + 18i along b and 5.1 + 32i along c."]}, "run_times": {"this_property": ["r²SCAN single point with independent-particle optics (6 atoms, 700 k-points, 350-point k-mesh for the optics, 92 bands, k·p interpolation between the k-points): 45 s on 4 vCPUs (AMD EPYC)."]}}